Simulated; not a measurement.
{"formula": "Y4PdBi", "space_group": "P2_1/m", "property": "relaxed structure and formation energy", "method": {"name": "r²SCAN", "program": "our DFT code", "known_error": "On alloys and other crystals with few anions or none in our tests, it missed measured formation enthalpies by 0.05 eV per atom and volumes by 1.5% on average. Its competing phases and elements may have used any of our builds. Put on one zero, their energies agreed within 0.13 meV per atom in nine of ten, but about one magnetic run in fifty ended in another state."}, "notes": ["A learned potential took the relaxation's first steps, and DFT finished it. No distortion of lower symmetry was looked for, except any that an order of spins or orbitals brings, so the crystal may be unstable against one.", "The values with spin–orbit coupling rest on a further run, with no atom moved and the spins started along c. All the others leave it out. In our tests on six compounds, our DFT code and VASP differed by 0.01 eV per atom on average in the coupling's effect on the formation energy.", "The hull is built from a list of measured and predicted phases of these elements, in the same method. Most of those were relaxed by a learned potential and then loosely by DFT, which in a few left the potential's cell as it was.", "In our tests the cohesive energies of 22 transition metals missed by 0.4 eV per atom on average, and a compound carries its elements' errors in proportion.", "Without spin–orbit coupling, which lowers free atoms of Tl, Pb, Bi and Po, the cohesive energy is too high.", "The states at the Fermi level are averaged over about 0.1 eV.", "A label such as Y1 counts that element's sites, in the structure's order.", "The formation energy is relative to hcp Y (ferromagnetic in r²SCAN, unlike the real metal; the moments lower that metal by about 40 meV per Y atom), fcc Pd (ferromagnetic in r²SCAN, unlike the real metal; the moments lower that metal by about 10 meV per Pd atom) and rhombohedral Bi.", "Our list of phases has no other structure of this formula, so none was compared."], "caution": "Some of these results are doubtful; see the notes after them.", "values": {"formation_energy_eV_per_atom": -0.645, "energy_above_hull_meV_per_atom": 62, "cohesive_energy_eV_per_atom": 4.46, "band_gap_eV": 0.0, "states_at_fermi_level_per_eV_per_atom": 0.72, "unenhanced_sommerfeld_coefficient_mJ_per_K2_per_mol_of_atoms": 1.7, "density_g_per_cm3": 6.49, "volume_Å3_per_atom": 28.6, "magnetic_order": "ferromagnetic", "kind_of_order_is_decided_in_this_method": false, "net_moment_μB_per_formula_unit": 0.46, "formation_energy_with_spin_orbit_eV_per_atom": -0.631, "band_gap_with_spin_orbit_eV": 0.0, "states_at_fermi_level_with_spin_orbit_per_eV_per_atom": 0.74, "dimensions_of_bonding": 3, "is_polar": false, "nearest_neighbours_Å": {"Y–Pd": 2.73, "Y–Bi": 3.17}, "neighbours": {"Y1": "3 Pd (1 at 2.73 and 2 at 3.50 Å), 1 Bi at 3.17 Å and 4 Y (2 at 3.55 and 2 at 3.56 Å)", "Y2": "1 Pd at 2.87 Å and 4 Bi (1 at 3.23 and 3 at 3.54 Å)", "Y3": "2 Pd at 2.85 and 2.97 Å, 2 Bi at 3.25 and 3.30 Å and 5 Y at 3.35 to 3.57 Å", "Pd": "8 Y (6 at 2.73 to 2.97 and 2 at 3.50 Å)", "Bi": "9 Y at 3.17 to 3.54 Å"}, "lowest_mixture_of_other_formulas": [{"formula": "Y5PdBi2", "space_group": "Pnma", "share_of_atoms": 0.667, "formation_energy_eV_per_atom": -0.82, "structure_is_by_analogy": true}, {"formula": "Y3Pd", "space_group": "Pnma", "share_of_atoms": 0.333, "formation_energy_eV_per_atom": -0.481, "structure_is_from": "the Materials Project"}], "energy_above_that_mixture_meV_per_atom": 62}, "structure": {"cell": {"a": 6.268, "b": 6.708, "c": 8.646, "beta": 109.2}, "sites": [["Y", "2e", 0.0651, 0.25, 0.4031], ["Y", "2e", 0.1068, 0.25, 0.8889], ["Y", "4f", 0.4948, 0.0005, 0.2924], ["Pd", "2e", 0.7651, 0.25, 0.5712], ["Bi", "2e", 0.7047, 0.25, 0.0458]], "relaxed_in": "r²SCAN", "before_relaxation": {"source": "a calculated one from the Alexandria database", "space_group": "P2_1/m", "cell": {"a": 6.212, "b": 6.69, "c": 8.812, "beta": 109.96}, "sites": [["Y", "2e", 0.0686, 0.25, 0.4013], ["Y", "2e", 0.1056, 0.25, 0.8896], ["Y", "4f", 0.4965, 0.0009, 0.2922], ["Pd", "2e", 0.7645, 0.25, 0.5703], ["Bi", "2e", 0.7027, 0.25, 0.0452]]}}, "notes_on_the_results": {"notes": ["The magnetic order is undecided, since the lowest states are too close to rank with confidence. DFT often gives a metal weak moments that the real one lacks, so this one's may not be real."]}, "run_times": {"relaxation_and_ground_state": ["The learned potential PET-MAD, first guess at the structure, which DFT may not use (12 atoms): 11 s on 4 vCPUs (AMD EPYC).", "Our DFT code, r²SCAN single point, 2 runs (12 atoms): 14 s (96 k-points, light settings) and 35 s (30 k-points, spin-polarised) on 4 vCPUs (AMD EPYC).", "Our DFT code, r²SCAN single point, 12 runs: from 16 s (12 atoms, 270 k-points) to 57 s (12 atoms, 270 k-points, spin-polarised) on 16 vCPUs (AMD EPYC), summing to 7.3 min.", "Our DFT code, r²SCAN relaxation, 2 runs (12 atoms, 120 k-points): 16 s (4 steps) and 77 s (spin-polarised, 7 steps) on 16 vCPUs (AMD EPYC).", "Our DFT code, r²SCAN single point with band energies (12 atoms, 270 k-points, bands at 216 k-points, spin-polarised): 84 s on 16 vCPUs (AMD EPYC).", "Our DFT code, r²SCAN single point with density of states (12 atoms, 60 k-points, 480-point k-mesh for the density of states, spin-polarised): 24 s on 16 vCPUs (AMD EPYC).", "Our DFT code, r²SCAN+SOC single point with density of states (12 atoms, 60 k-points, 480-point k-mesh for the density of states): 2.3 min on 16 vCPUs (AMD EPYC).", "Together these used 3.5 vCPU-hours."]}}